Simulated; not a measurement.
{"formula": "TlHgCl3", "space_group": "Pnma", "property": "an insulator's gap by GW with its levels iterated, and r²SCAN's screening held", "method": {"name": "evGW₀, starting from the crystal as relaxed in r²SCAN+rVV10", "program": "VASP 6.6.1; our DFT code", "as_run": ["evGW₀, by VASP on top of our DFT code's G₀W₀, on the structure that r²SCAN+rVV10 relaxed in our DFT code, without spin–orbit coupling or phonons. The levels in G are iterated, while the orbitals and the screening stay r²SCAN's."], "by_quantity": ["band gap, least direct gap: evGW₀"], "in_general": "The quasiparticle levels are put back into the Green's function until they reproduce themselves, while the orbitals and the screening stay r²SCAN's. That suits s and p semiconductors, and fails where r²SCAN's bands are poor. Spin–orbit coupling and phonons are left out. On nine simple solids it missed measured gaps, with phonons' effect removed, by 0.1 eV on average and 0.4 at worst. Our DFT code calculates the first step and VASP the further cycles. Our own scripts extrapolate the first step in plane waves and k-points, add the cycles' change, and interpolate onto denser bands."}, "notes": ["evGW₀, by VASP on top of our DFT code's G₀W₀, on the structure that r²SCAN+rVV10 relaxed in our DFT code, without spin–orbit coupling or phonons. The levels in G are iterated, while the orbitals and the screening stay r²SCAN's."], "structure": {"cell": {"a": 8.911, "b": 4.275, "c": 14.072}, "sites": [["Tl", "4c", 0.0601, 0.25, 0.1704], ["Hg", "4c", 0.3268, 0.25, 0.95], ["Cl", "4c", 0.2201, 0.25, 0.7909], ["Cl", "4c", 0.3441, 0.25, 0.5134], ["Cl", "4c", 0.4594, 0.25, 0.1044]], "relaxed_in": "r²SCAN+rVV10", "starting_structure": "a calculated one from the Materials Project"}, "values": {"band_gap_by_evGW₀_in_eV": 4.57, "least_direct_gap_by_evGW₀_in_eV": 4.57}, "notes_on_the_results": {"notes": ["Band gap by evGW₀: 4.57 eV, direct, at the zone-boundary point k = (0, 0, 0.5). Other k-points, in another valley or along a flat band, lie so near an edge in energy that whether the gap is direct is too close to tell. Taken at face value, the valence band is about as high at a point near k = (0.25, 0, 0) as at the zone-boundary point k = (0, 0, 0.5). Here k is in the reciprocal axes of the conventional cell.", "Between the two edge states r²SCAN gives a gap of 2.79 eV, one step of GW from it gives 4.34 and evGW₀ gives 4.57.", "One step keeps only the share Z of the correction, 0.78 at the top and 0.80 at the bottom, and iterating the levels restores part of the rest.", "Convergence: the first step is our DFT code's, extrapolated in its k-mesh and basis, with a remainder that is fitted to higher cutoffs in small cells. What the cycles add to it is VASP's, on 4 k-points with the screening cut off at 100 eV. The numerical error is about ±0.09 eV, its largest part from the first step's extrapolations."], "on_the_method": {"caveats": ["The numerical error is about ±0.09 eV, its largest part from the first step's extrapolations."], "uncertainty_of_the_calculation": {"band gap": "0.09 eV"}}}, "run_times": {"this_calculation": ["Our DFT code, G₀W₀@r²SCAN quasiparticle energies with their ground state, 3 runs (20 atoms): from 22 s (6 k-points, 1,325 bands, 100 eV screening cutoff) to 61 s (2 k-points, 2,704 bands, 165 eV screening cutoff) on 16 vCPUs (AMD EPYC), summing to 2.1 min.", "Our DFT code, G₀W₀@r²SCAN quasiparticle energies with their ground state, 2 runs (20 atoms, 2 k-points): 26 s (1,325 bands, 100 eV screening cutoff) and 42 s (1,434 bands, 105 eV screening cutoff) on 4 vCPUs (AMD EPYC).", "Our DFT code, G₀W₀@r²SCAN quasiparticle energies with their ground state (20 atoms, 2 k-points, 5,227 bands, 260 eV screening cutoff): 90 s on 60 vCPUs (AMD EPYC).", "Our DFT code, r²SCAN+rVV10 single point with band energies, 2 runs (20 atoms, 16 k-points): 9 s (bands at 5 k-points) and 13 s (bands at 1 k-point) on 4 vCPUs (AMD EPYC).", "Our DFT code, r²SCAN single point, 2 runs (20 atoms): 16 s (16 k-points) and 35 s (72 k-points) on 4 vCPUs (AMD EPYC).", "Our DFT code, r²SCAN single point with band energies (20 atoms, 16 k-points, bands at 60 k-points): 21 s on 16 vCPUs (AMD EPYC).", "Our DFT code, r²SCAN single point with band energies, 3 runs (20 atoms, 16 k-points): from 8 s (bands at 2 k-points) to 25 s (bands at 17 k-points) on 4 vCPUs (AMD EPYC), summing to 53 s.", "Our DFT code, r²SCAN+SOC single point with band energies (20 atoms, 16 k-points, with a search for the band edges over many further k-points): 36 s on 16 vCPUs (AMD EPYC)."]}}